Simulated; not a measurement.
{"formula": "Mg2(BO3)F", "space_group": "Pnma", "property": "point defect", "of": {"defect": "O on F's site"}, "method": {"name": "r²SCAN supercell at one k-point, searched from several starting structures in PBEsol, relaxed in VASP, given its energies by single points in our DFT code, corrected for its size, and set against HSE06's band edges", "program": "VASP 6.6.1 for the supercells' structures, with our DFT code for their energies, our DFT code for the band edges and the permittivity, and pydefect 0.10.1 for the correction", "known_error": "This sort of defect wasn't checked systematically, but donors' levels deeper than 0.1 eV were 0.4 eV from measured ones on average, and anion vacancies' 0.6 eV, and localised holes were up to 0.8 eV too deep; formation energies were 0.5 eV off for Schottky and Frenkel pairs, nearly all in halides, and a like calculation of neutral oxygen vacancies was 0.8 eV off. All those tests but the oxygen vacancies' had VASP's energies for the supercells, and not our DFT code's. The cells weren't relaxed again in our DFT code, which would usually change the energies only slightly. A capture's relaxation and emission peak are more sensitive to that."}, "notes": ["Charges from +1 to −1 were calculated, in a supercell of 112 atoms whose images lie 11.2 Å apart. There, at one mean-value k-point, away from Γ, VASP relaxed eight defect structures with PBEsol, and then, with r²SCAN, the best at each charge that the defect held. A relaxation stops, often at its first step in the second functional, once it is predicted to gain under 4 meV more in the first or 8 meV in the second, and that gain is counted. One that runs out of steps may have up to 50 meV left. The size correction (after Kumagai and Oba) uses a static permittivity of 5.9 to 9.1 by axis.", "The remaining notes are on the crystal's structure and ground state.", "The gap in r²SCAN is typically 20 to 30% too narrow, by our tests."], "caution": "Some of these results are doubtful; see the notes after them.", "values": {"host_band_gap_eV": 6.54, "stable_charges": null, "transition_levels": [{"charges": "0/-1", "above_valence_band_eV": 2.14, "below_conduction_band_eV": 4.4, "kind": "hole localised at the defect"}], "formation_energy_with_fermi_level_at_valence_band_top_eV": {"0": 0.84, "-1": 2.98}, "formation_energy_with_fermi_level_in_mid_gap_eV": -0.29, "growth_for_these_energies": {"favours_the_defect": "most", "chemical_potentials_from_elements_at_0_K_eV": {"O": -1.1, "F": -3.42}, "in_equilibrium_with": ["O₂ gas at 1000 K and 1 bar", "solid Mg₃(BO₃)F₃ from the Materials Project", "solid Mg₅(BO₃)₃F from the Materials Project", "solid MgO from the Materials Project"]}, "opposite_growth": {"chemical_potentials_from_elements_at_0_K_eV": {"O": -4.58, "F": -5.16}, "in_equilibrium_with": ["solid Mg₃(BO₃)F₃ from the Materials Project", "solid Mg₅(BO₃)₃F from the Materials Project", "solid MgO from the Materials Project", "solid B₆O from the Materials Project"], "adds_to_formation_energy_eV": 1.74}, "unpaired_electrons": {"0": 1, "-1": 0}, "capture_of_a_carrier": {"charge_before": 0, "captures": "electron", "zero_phonon_line_eV": 4.4, "relaxation_energy_eV": 1.65, "mean_phonon_energy_meV": 67, "huang_rhys_factor": 24.5, "classical_barrier_to_nonradiative_capture_eV": 1.14, "emission_peak_if_radiative_eV": 2.75, "emission_width_at_300_K_eV": 0.85}}, "structure": {"cell": {"a": 9.328, "b": 3.091, "c": 9.41}, "sites": [["Mg", "4c", 0.1017, 0.25, 0.1813], ["Mg", "4c", 0.1345, 0.25, 0.57], ["B", "4c", 0.173, 0.25, 0.87], ["O", "4c", 0.0285, 0.25, 0.8571], ["O", "4c", 0.2387, 0.25, 0.0025], ["O", "4c", 0.2569, 0.25, 0.7483], ["F", "4c", 0.0081, 0.25, 0.39]], "relaxed_in": "r²SCAN", "starting_structure": "a measured one from the Crystallography Open Database"}, "ground_state": {"method": "r²SCAN", "program": "our DFT code", "energy_above_hull_meV_per_atom": 4, "magnetic_order": "none"}, "notes_on_the_results": {"notes": ["Aligned by the mean electrostatic potential, HSE06's valence-band top lies 0.91 eV below r²SCAN's, and its conduction-band bottom 0.25 eV above r²SCAN's, whose gap is 5.38 eV with the supercell's settings. Unless it is said below, a deep level stays put while those edges move, so its depth changes by that edge's shift.", "The formation energies and levels are from single points in our DFT code with r²SCAN, at the same k-point, on the structures that VASP relaxed: the perfect cell's and the defect's at charges of 0 and −1, and also as the trapped hole distorts it. The elements' energies are our DFT code's too, as the chemical potentials are. The structures, the spins, the orbitals that decide which states count and the relaxation that follows a capture are VASP's. So are r²SCAN's own gap and band edges above, and the energy by which the perfect crystal traps a carrier, which therefore compares only roughly with the energies here.", "At the level (0/−1) the hole is localised on a single O (one with 4 Mg neighbours). Its energy is taken from the orbital that it empties, in the distorted cell with that orbital filled, since r²SCAN would spread it out, and moves with the valence-band top from r²SCAN to HSE06. It isn't known whether the defect can turn positive, since no starting structure put a second hole into the first one's distortion.", "At a charge of −1, it has 4 Mg at 1.94 to 1.97 Å, where F had 4 Mg at 2.06 to 2.15 Å. At a charge of 0 the defect has the localised hole. 74% of its orbital is on one O, with 15% on another O nearby. The first O's 4 bonds to Mg, of 1.94 to 1.97 Å, lengthen by between 0.08 and 0.16 Å.", "These energies put the crystal 4 meV per atom above its competing phases of other formulas, which is within the functional's error, so it is taken as level with them, which narrows the chemical potentials' range or fixes them.", "At a charge of 0 the defect can capture an electron from the conduction-band bottom, which frees 4.40 eV. The atoms then move, by 2.3 amu^½ Å in mass-weighted distance, and give 1.65 eV to phonons, so the emission peaks at 2.75 eV. Of that relaxation, 0.49 eV is the correction for the cell's size, mostly for the ions' polarisation beyond it. The motion and its forces are only those within the cell. By the forces that set off that motion, the phonons' mean energy is 67 meV, and so the Huang–Rhys factor is 25. That makes the band 0.79 eV wide at half its height in the cold, and 0.85 eV at 300 K. The two states' parabolas cross 1.1 eV up, which is the classical barrier to capture without light. Any error in HSE06's gap passes into these energies. Stiff modes rule the phonons' mean energy, so the Huang–Rhys factor is a lower bound. The electron is taken from its band's edge, though by this method it first traps itself in this crystal, by perhaps 0.83 eV, which would lower the zero-phonon line by as much. In our tests in GaN, this method's emission peaks were 0.15 to 0.9 eV too low.", "By this method a hole also traps itself in the perfect crystal, by 1.24 eV, so no more than the rest of its depth binds it to the defect.", "F₂ and O₂ are taken as no richer than at 1000 K and 1 bar, and all else is at 0 K. With the Fermi level less than 3.56 eV below the conduction-band bottom its energy is below zero, so it would form until it had pushed the Fermi level back.", "Only the nearest neighbours are listed, so longer bonds may be left out. HSE06 often makes so wide a gap too narrow, by a few tenths of an eV or, in the widest, by over 2 eV, so levels may lie further from one edge or both than is given, and one just inside the true gap may be missed. The edges' error also passes into the formation energies of charged states, and of those with a shallow or localised carrier.", "At a charge of +1 this O may be lower if it bonds to a chalcogen atom of the host's, which the search didn't try at that charge. So the values that this is likeliest to change aren't given, and the others are for the structures that were found."]}, "run_times": {"this_property": ["Our DFT code, r²SCAN single point (28 atoms, 32 k-points): 9 s on 4 vCPUs (AMD EPYC).", "Our DFT code, HSE06 single point with band energies (28 atoms, 24 k-points, bands at 2 k-points): 66 s on 16 vCPUs (AMD EPYC).", "Our DFT code, r²SCAN single point with band energies (28 atoms, 108 k-points, bands at 4 k-points): 21 s on 4 vCPUs (AMD EPYC).", "Our DFT code, r²SCAN DFPT Γ-point phonons, permittivity and Born charges with their ground state (28 atoms, 32 k-points, further k-points of its own for the field's response): 67 s on 16 vCPUs (AMD EPYC).", "pydefect, finite-size charge corrections, 17 runs: 2 to 4 s each on 4 vCPUs (AMD EPYC), summing to 49 s.", "Our DFT code, r²SCAN single point, 4 runs (112 atoms, 1 k-point): from 30 s to 2.3 min (spin-polarised) on 4 vCPUs (Intel Xeon), summing to 4.6 min.", "Our DFT code, r²SCAN single point with band energies (28 atoms, 108 k-points, bands at 14 k-points): 43 s on 4 vCPUs (Intel Xeon).", "Its runs, timed or not, include those on the perfect crystal, and any on an element, but not those behind its hull of competing phases."]}}